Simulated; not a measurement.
{"formula": "UTa3O10", "space_group": "Fddd", "property": "electric field gradients and quadrupole couplings", "method": {"name": "r²SCAN+U (U = 1 eV on uranium)", "program": "dft", "known_error": "In our tests on 74 crystals, none a known magnet or with a U, 83 quadrupole couplings lay typically 10% from the measured ones, but small ones can be far off, and in four salts with nearly degenerate d orbitals Fe's Mössbauer splittings were mostly 1.6 to 3 times too large."}, "notes": ["The gradients are for atoms at rest. Vzz is the tensor's principal value of largest size. A coupling is the size of eQVzz/h, for the isotope's tabulated quadrupole moment Q (Stone, IAEA, INDC(NDS)-0833, 2021). A site's number counts its element's sites in the structure's order.", "Spin–orbit coupling is left out, which can move the gradients at and beside U and Ta. In our tests it moved some heavy elements' by next to nothing, and Bi's in Bi₂Se₃ by over half.", "The gradients are those of the magnetic state, whose order, uneven filling of the orbitals or slight distortion can give a site a gradient or an asymmetry that the structure's symmetry forbids. Where it makes a site's atoms differ, the largest is given. An NQR line leaves out the hyperfine field of that order, which would split it.", "The remaining notes are on the crystal's structure and ground state.", "The ground state's moments on uranium are the spins alone, without the orbital moments that spin–orbit coupling brings. The real moments on uranium, and their order, may be quite different, or they may vanish.", "In our tests on UO₂, CeO₂ and CeF₃, the gap in r²SCAN+U was about 1 to 3 eV too narrow (against the measured gaps in Chen and Kaltsoyannis, J. Phys. Chem. C 126, 11426, 2022; Lukens et al., Chemical Science, 2023; and Itoh et al., Journal of Luminescence, 2009).", "With spin–orbit coupling a gap in r²SCAN+U is usually too narrow, so it needn't be nearer the real one than the gap without.", "r²SCAN+U can choose the wrong magnetic order, or give one to a crystal that really has none."], "caution": "The crystal's structure or ground state is in some doubt; see the notes after the results.", "structure": {"origin_choice": 2, "cell": {"a": 7.437, "b": 12.886, "c": 15.805}, "sites": [["U", "8a", 0.125, 0.125, 0.125], ["Ta", "8b", 0.125, 0.125, 0.625], ["Ta", "16g", 0.125, 0.125, 0.384], ["O", "16f", 0.125, 0.3285, 0.125], ["O", "16g", 0.125, 0.125, 0.006], ["O", "16g", 0.125, 0.125, 0.501], ["O", "32h", 0.0732, 0.2737, 0.8773]], "relaxed_in": "r²SCAN+U (U = 1 eV on uranium)", "starting_structure": "a calculated one from the Open Quantum Materials Database"}, "values": {"sites": {"U": {"Vzz_1e21_V_per_m2": null}, "Ta1": {"Vzz_1e21_V_per_m2": 16.0, "asymmetry": 0.46, "isotope": "181Ta", "quadrupole_coupling_size_MHz": 1230, "highest_NQR_line_MHz": 258}, "Ta2": {"Vzz_1e21_V_per_m2": -22.5, "asymmetry": 0.65, "isotope": "181Ta", "quadrupole_coupling_size_MHz": 1728, "highest_NQR_line_MHz": 354}, "O1": {"Vzz_1e21_V_per_m2": -2.8, "asymmetry": 0.52, "Vzz_axis": "at 76° to its shortest bond (to Ta)", "isotope": "17O", "quadrupole_coupling_size_MHz": 1.73, "highest_NQR_line_MHz": 0.496}, "O2": {"Vzz_1e21_V_per_m2": 3.57, "asymmetry": 0.11, "Vzz_axis": "along c (towards a neighbouring U)", "isotope": "17O", "quadrupole_coupling_size_MHz": 2.21, "highest_NQR_line_MHz": 0.662}, "O3": {"Vzz_1e21_V_per_m2": 1.93, "asymmetry": 0.61, "Vzz_axis": "along c (towards a neighbouring Ta)", "isotope": "17O", "quadrupole_coupling_size_MHz": 1.19, "highest_NQR_line_MHz": 0.337}, "O4": {"Vzz_1e21_V_per_m2": -2.83, "asymmetry": 0.57, "Vzz_axis": "at 80° to its shortest bond (to Ta)", "isotope": "17O", "quadrupole_coupling_size_MHz": 1.75, "highest_NQR_line_MHz": 0.498}}}, "ground_state": {"method": "r²SCAN+U", "program": "dft", "energy_above_hull_meV_per_atom": 0, "magnetic_order": "ferromagnetic", "kind_of_order_is_decided_in_this_method": false}, "notes_on_the_results": {"notes": ["In 10²¹ V/m², Vzz comes out as −24.2 (asymmetry 0.17) at U. That isn't given as a value, since the f shell may be partly filled, and this calculation can't be relied on for which of its orbitals are filled.", "By Löwdin's projections, O1's p orbital along the axis of Vzz holds 1.70 electrons, and the two across it 1.63 each on average; O2's p orbital along the axis of Vzz holds 1.49 electrons, and the two across it 1.60 each on average; O4's p orbital along the axis of Vzz holds 1.70 electrons, and the two across it 1.63 each on average. These counts move charge from anions to cations, so they compare only between sites with like neighbours, and to about 0.03 electron. In our tests an imbalance of under 0.2 electron followed the gradient poorly.", "The remaining notes are on the crystal's structure and ground state.", "The magnetic order is undecided, since the lowest states are too close to rank with confidence.", "The electrons with a U may settle in several states, and this is the lowest that a search found in this cell."]}, "run_times": {"this_property": ["r²SCAN+U single point with electric field gradients (28 atoms, 5×5×5 k-mesh, spin-polarised): 64 s on 16 vCPUs (Intel Xeon).", "r²SCAN+U single point (28 atoms, 5×5×5 k-mesh, spin-polarised): 60 s on 16 vCPUs (Intel Xeon).", "Together these used 33 vCPU-minutes."]}}